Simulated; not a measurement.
{"formula": "BiSb", "space_group": "R-3m", "property": "Mössbauer parameters", "of": {"nucleus": "121Sb"}, "method": {"name": "r²SCAN+rVV10", "program": "dft", "known_error": "In our tests its isomer shifts missed 16 measured ones by 0.5 mm/s on average, and its quadrupole couplings missed 83 measured ones of various elements, three of them Sb's, by 10% in the median."}, "notes": ["The parameters are for atoms at rest. Velocities are for the γ ray of 37.13 keV. The coupling is eQVzz, for the ground level's tabulated quadrupole moment Q of −543 mb (Stone, IAEA, INDC(NDS)-0833, 2021).", "The isomer shift is against InSb, from the density at the nucleus by a straight line that is fitted to the measured shifts of 16 sites. In our tests that line put InSb itself at +0.47 mm/s, and not at zero. How well it ranks similar crystals hasn't been tested.", "Spin–orbit coupling is left out, which can move the gradients at and beside Bi and Sb. In our tests it moved some heavy elements' by next to nothing, and Bi's in Bi₂Se₃ by over half."], "caution": "The crystal's structure or ground state is in some doubt; see the notes after the results.", "structure": {"cell": {"a": 4.42, "c": 23.574}, "sites": [["Bi", "6c", 0, 0, 0.1128], ["Sb", "6c", 0, 0, 0.3798]], "relaxed_in": "r²SCAN+rVV10", "starting_structure": "a calculated one from the Open Quantum Materials Database"}, "values": {"sites": {"Sb": {"isomer_shift_mm_per_s": -2.62, "quadrupole_coupling_mm_per_s": 1.91, "Vzz_1e21_V_per_m2": -4.36, "asymmetry": 0, "Vzz_axis": "along c"}}}, "ground_state": {"method": "r²SCAN+rVV10", "program": "dft", "energy_above_hull_meV_per_atom": 19, "magnetic_order": "none"}, "notes_on_the_results": {"notes": ["By Löwdin's projections, Sb's valence shell holds 1.79 s and 3.20 p electrons, of which the p orbital along the axis of Vzz holds 1.11 electrons, and the two across it 1.04 each on average. These counts move charge from anions to cations, so they compare only between sites with like neighbours, and to about 0.03 electron. In our tests an imbalance of under 0.2 electron followed the gradient poorly. In a few test crystals an s electron was worth about −19 mm/s of shift, and a p electron +1.", "The remaining notes are on the crystal's structure and ground state.", "The crystal lies 19 meV per atom above another structure of this formula, one from the Materials Project in space group R3m."]}, "run_times": {"this_property": ["r²SCAN+rVV10 single point with electric field gradients, 2 runs (4 atoms): 9 s (8,788 k-points) and 19 s (3,200 k-points) on 16 vCPUs.", "r²SCAN+rVV10 single point (4 atoms, 1,728 k-points): 27 s on 4 vCPUs (Intel Xeon).", "Together these used 9.3 vCPU-minutes."]}}